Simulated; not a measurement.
{"subject": "A step of wet etching: the Si–O bond of SiF₂–O in the ring SiF₂O(SiH₂O), attacked in water by HF, with 3 further water molecules", "context": "The cluster is a free molecule that stands for one site of strained SiO₂, with no lattice to hold it. The etchant is met in dilute HF. Clusters and etchants are crossed systematically, so this needn't be a workable etch, and one step's rate isn't a film's etch rate.", "cluster_smiles": "F[Si:1]1(F)O[SiH2][O:2]1", "etchant_smiles": "[FH:3]", "numbered_atoms": "1 is the centre, 2 leaves it, and 3 or an atom like it attacks. Protons on N, O, S and halogens are free to move, so the names are of the starting forms.", "total_charge": 0, "method": {"search": "A learned potential (OrbMol-v2), with a correction for the solvent that we fitted to DFT, searched at random for the complexes, intermediates and saddles, with protons passing directly or by way of the other molecules. It kept only paths on which the named etchant breaks the named bond, though a water may bind the centre too, and which leave the cluster's other bonds whole. So an attack by another of the molecules, on another bond or on a capping group may be faster. Most of that search ran on a quicker network that we taught to copy the potential, which then refined the lowest. All structures are closed shells, so no path by way of radicals, or of the solid's own electrons and holes, was searched.", "structures_and_vibrations": "B3LYP-D4 in PySCF, in a C-PCM continuum of water with SMD's radii (but at least 2 Å for metals), then converged the lowest candidates, followed each saddle downhill to both its ends by relaxations in short steps, and gave the vibrations, by differences of its forces. Its basis is def2-SVP on H to F, and def2-TZVP on heavier atoms without the main groups' f functions, with diffuse functions on N, chalcogens and halogens. Every structure, vibration and energy here is from DFT or beyond. ", "energies": "Final energies are single points by PySCF, in the def2-TZVPD basis with density fitting, in SMD's continuum of water at 25 °C, with SMD18's radii for Br and I and at least 2 Å for each metal. Elements past Kr have def2's scalar-relativistic core potentials, and there is no other relativity, no spin–orbit coupling and no counterpoise correction. The second continuum is C-PCM, with 1.2 times the van der Waals radii (1.32 Å for H, and at least 2.4 Å for metals) and no surface tensions. The values in a vacuum are on the same structures. There most ions with two or more negative charges don't bind their last electrons, which only the basis holds in. CCSD(T) is a composite estimate of its basis limit in a vacuum, with ωB97M-V's solvation energy added: Hartree–Fock in quadruple zeta, MP2's correlation extrapolated from triple and quadruple zeta (both by PySCF), and Psi4's DLPNO-CCSD(T) less its local MP2 in triple zeta, with its normal cut-offs, but for a tight one on pairs and looser ones on triples. The bases are jun-cc-pV(n+d)Z for H, B to F and Al to Cl, cc-pwCVnZ for the d block, and aug-cc-pwCVnZ less its highest diffuse shell for the heavier p block, with core potentials from Cu on. The d block's outer cores and the heavier p block's d shells are correlated, and other cores are frozen. On 14 small reactions of ours, the local approximation was 0.014 eV (0.6% of their mean size) from canonical CCSD(T) on average, and at most 0.04 eV (3%), and bound every complex a little too weakly.", "charges_and_bond_orders": "Charges, Wiberg's bond orders (both in intrinsic atomic orbitals) and frontier levels are ωB97M-V's in SMD. Atoms are numbered by their lines in that point's own structure, and angles are in degrees.", "free_energies": "A free energy adds to each method's energy the zero-point and thermal terms of a rigid rotor and harmonic oscillator, with Grimme's free-rotor entropy for soft modes, at 1 mol/L. Each state is the lowest arrangement that was found for it, with no symmetry number or entropy of conformers, so values are for one bond. Changes of conformer and of hydrogen bonds, the moves of protons away from an intermediate's centre or within the reactants' and products' complexes, and a metal's uptake of water are all taken to be fast.", "barriers_and_rates": "The barrier is the largest rise in free energy along the path, from the separate reactants, their complex, or any intermediate that is reached before that rise's top. B3LYP-D4, with estimated thermal terms, judges which minima off the path are so reached. But where such a minimum seemed deep enough to raise the barrier, and its way in lay within about 30 kJ/mol of that top, ωB97M-V at 25 °C settles it for all methods. Every method's barrier is along the path that is lowest by ωB97M-V, which needn't be its own lowest. Rates are Eyring's, with no tunnelling or recrossing. The continuum is that of pure water at 25 °C at every temperature, which is a rough stand-in for a hot or concentrated bath, and its own entropy is counted in the energy. Bringing molecules together costs a gas's entropy here, so a barrier from the separate reactants probably grows too fast with temperature, by roughly 15 kJ/mol in 100 K, and these rates give no reliable activation energy."}, "known_errors": "These calculations missed their check against measurements, in every method. On 31 measured rates of molecules in water, ωB97M-V's barriers are 13 kJ/mol (17%) off on average, which is over a hundredfold in rate. It orders 49 of 53 clearly different pairs of molecules' rates rightly, but its differences are about as far off as the measured ones are large. Against 19 etch rates of Si, Ge and their compounds, each taken as one site's barrier, it's 27 kJ/mol (30%) off, and orders only 16 of 21 clear pairs rightly, so it doesn't predict selectivities. Its 22 activation energies are 30 kJ/mol (51%) too low on average. No molecule tested an oxidation, fluoride's attack on Si, or any bond of Si or Ge but Si–O, and nothing tested HfO₂, ZrO₂, a low-k film or any III–V compound but AlN. For Si–O bonds, ωB97M-V's barriers are 13 kJ/mol (19%) too high on average for four methylsiloxanes with H₃O⁺ and OH⁻, but 30 (30%) too low against six etch rates of silica. In our own tests, three new searches in place of the one, with an earlier and less thorough way of following them up, moved 102 barriers by 4 kJ/mol (6%) on average, 13 of them by over 10, and by at most 26. Converging and vibrating the structures again in a triple-zeta basis on every atom moved 21 smaller cases' barriers by 1.2 kJ/mol (1.4%) on average, and by at most 4. The forces leave out the grid's response. Adding it, on a finer grid, moved 34 structures' free energies by 0.3 kJ/mol on average (0.4% of a typical barrier), and by at most 3.", "separate_reactants": {"about": "The zero of every level is the cluster alone at 1 mol/L, and the etchant together with its waters at 1 mol/L, each in the continuum.", "cluster": {"centre": "Si2", "centre's_charge": 2.08, "centre's_neighbours": [{"atoms": "Si2–O6", "group": "O(Si), which leaves", "length_ang": 1.643, "bond_order": 0.72, "charge": -1.04, "hydrogen_bonds_accepted": 0}, {"atoms": "Si2–F1", "group": "F", "length_ang": 1.581, "bond_order": 0.68, "charge": -0.55, "hydrogen_bonds_accepted": 0, "angle_from_the_leaving_atom": 115}, {"atoms": "Si2–F3", "group": "F", "length_ang": 1.581, "bond_order": 0.68, "charge": -0.55, "hydrogen_bonds_accepted": 0, "angle_from_the_leaving_atom": 115}, {"atoms": "Si2–O4", "group": "O(Si)", "length_ang": 1.643, "bond_order": 0.72, "charge": -1.04, "hydrogen_bonds_accepted": 0, "angle_from_the_leaving_atom": 91}], "highest_filled_eV": -11.884, "lowest_empty_eV": 0.687}, "etchant_with_its_waters": {"molecules": "HF + 3 H₂O", "highest_filled_eV": -11.694}}, "mechanism": "associative: the centre takes a new group, and the bond breaks afterwards", "lowest_path_found": [{"point": "the reactants' complex", "molecules": "Si₂H₂O₂F₂ + HF + 3 H₂O", "free_energy_at_25_C_kJ_per_mol": {"ωB97M-V": 32.2, "PBE0-D3(BJ)": 29.8, "r²SCAN-D4": 29.0, "LC-ωPBE-D3(BJ)": 31.9, "CCSD(T)": 34.3, "ωB97M-V in C-PCM": 35.5}, "energy_without_thermal_terms_by_ωB97M-V_kJ_per_mol": -15.9, "centre": "Si2", "centre's_charge": 2.07, "centre's_neighbours": [{"atoms": "Si2–O6", "group": "O(Si), which leaves", "length_ang": 1.647, "bond_order": 0.71, "charge": -1.02, "hydrogen_bonds_accepted": 1}, {"atoms": "Si2–F1", "group": "F", "length_ang": 1.579, "bond_order": 0.68, "charge": -0.55, "hydrogen_bonds_accepted": 0, "angle_from_the_leaving_atom": 115}, {"atoms": "Si2–F3", "group": "F", "length_ang": 1.579, "bond_order": 0.68, "charge": -0.55, "hydrogen_bonds_accepted": 0, "angle_from_the_leaving_atom": 115}, {"atoms": "Si2–O4", "group": "O(Si)", "length_ang": 1.642, "bond_order": 0.73, "charge": -1.03, "hydrogen_bonds_accepted": 0, "angle_from_the_leaving_atom": 91}]}, {"point": "held point 1", "what": "No lower saddle was found for this part, in which Si2–O10 forms, H13 moves from F7 to O9 and H18 moves from O10 to F7. In its place this is the structure relaxed with Si2–O10 held apart, from which DFT falls to the bonded side when it's let go.", "force_left_on_that_bond_eV_per_ang": 0.05, "free_energy_at_25_C_kJ_per_mol": {"ωB97M-V": 33.0, "PBE0-D3(BJ)": 32.4, "r²SCAN-D4": 30.5, "LC-ωPBE-D3(BJ)": 34.4, "CCSD(T)": 34.6, "ωB97M-V in C-PCM": 33.7}, "energy_without_thermal_terms_by_ωB97M-V_kJ_per_mol": -15.4, "centre": "Si2", "centre's_charge": 2.06, "centre's_neighbours": [{"atoms": "Si2–O6", "group": "O(Si), which leaves", "length_ang": 1.649, "bond_order": 0.71, "charge": -1.02, "hydrogen_bonds_accepted": 1}, {"atoms": "Si2–F1", "group": "F", "length_ang": 1.578, "bond_order": 0.68, "charge": -0.55, "hydrogen_bonds_accepted": 0, "angle_from_the_leaving_atom": 116}, {"atoms": "Si2–F3", "group": "F", "length_ang": 1.578, "bond_order": 0.68, "charge": -0.55, "hydrogen_bonds_accepted": 0, "angle_from_the_leaving_atom": 116}, {"atoms": "Si2–O4", "group": "O(Si)", "length_ang": 1.646, "bond_order": 0.72, "charge": -1.04, "hydrogen_bonds_accepted": 0, "angle_from_the_leaving_atom": 91}, {"atoms": "Si2–O10", "group": "OH₂", "length_ang": 3.368, "bond_order": 0, "charge": -0.77, "hydrogen_bonds_accepted": 1, "angle_from_the_leaving_atom": 83}]}, {"point": "intermediate 1", "what": "an adduct", "molecules": "Si₂H₃O₃F₂⁻ + HF + H₃O⁺ + H₂O", "free_energy_at_25_C_kJ_per_mol": {"ωB97M-V": -25.9, "PBE0-D3(BJ)": -30.2, "r²SCAN-D4": -35.8, "LC-ωPBE-D3(BJ)": -31.6, "CCSD(T)": -16.1, "ωB97M-V in C-PCM": -16.7}, "energy_without_thermal_terms_by_ωB97M-V_kJ_per_mol": -80.3, "centre": "Si2", "centre's_charge": 1.98, "centre's_neighbours": [{"atoms": "Si2–O6", "group": "O(Si), which leaves", "length_ang": 1.863, "bond_order": 0.44, "charge": -0.97, "hydrogen_bonds_accepted": 1}, {"atoms": "Si2–F1", "group": "F", "length_ang": 1.668, "bond_order": 0.55, "charge": -0.63, "hydrogen_bonds_accepted": 0, "angle_from_the_leaving_atom": 174}, {"atoms": "Si2–F3", "group": "F", "length_ang": 1.628, "bond_order": 0.6, "charge": -0.59, "hydrogen_bonds_accepted": 0, "angle_from_the_leaving_atom": 90}, {"atoms": "Si2–O4", "group": "O(Si)", "length_ang": 1.693, "bond_order": 0.67, "charge": -1.05, "hydrogen_bonds_accepted": 0, "angle_from_the_leaving_atom": 81}, {"atoms": "Si2–O10", "group": "OH", "length_ang": 1.674, "bond_order": 0.67, "charge": -0.85, "hydrogen_bonds_accepted": 1, "angle_from_the_leaving_atom": 89}]}, {"point": "saddle 1", "what": "Between the two ends of its descents, Si2–F7 forms, H15 moves from O8 to O4 and H18 moves from O9 to O10.", "unstable_mode_per_cm": "254i", "that_mode_mostly_changes": ["O8–H13", "Si2–F7"], "free_energy_at_25_C_kJ_per_mol": {"ωB97M-V": 5.7, "PBE0-D3(BJ)": 15.1, "r²SCAN-D4": -0.7, "LC-ωPBE-D3(BJ)": 6.2, "CCSD(T)": 20.6, "ωB97M-V in C-PCM": 18.2}, "energy_without_thermal_terms_by_ωB97M-V_kJ_per_mol": -47.9, "centre": "Si2", "centre's_charge": 1.93, "centre's_neighbours": [{"atoms": "Si2–O6", "group": "O(Si), which leaves", "length_ang": 1.74, "bond_order": 0.59, "charge": -1.07, "hydrogen_bonds_accepted": 0}, {"atoms": "Si2–F1", "group": "F", "length_ang": 1.652, "bond_order": 0.56, "charge": -0.62, "hydrogen_bonds_accepted": 0, "angle_from_the_leaving_atom": 98}, {"atoms": "Si2–F3", "group": "F", "length_ang": 1.65, "bond_order": 0.56, "charge": -0.61, "hydrogen_bonds_accepted": 0, "angle_from_the_leaving_atom": 167}, {"atoms": "Si2–O4", "group": "O(Si)", "length_ang": 1.765, "bond_order": 0.57, "charge": -1.04, "hydrogen_bonds_accepted": 1, "angle_from_the_leaving_atom": 84}, {"atoms": "Si2–F7", "group": "F", "length_ang": 2.148, "bond_order": 0.22, "charge": -0.55, "hydrogen_bonds_accepted": 1, "angle_from_the_leaving_atom": 86}, {"atoms": "Si2–O10", "group": "OH₂", "length_ang": 1.811, "bond_order": 0.46, "charge": -0.69, "hydrogen_bonds_accepted": 0, "angle_from_the_leaving_atom": 89}], "other_changing_bonds": [{"atoms": "O8–H13", "length_ang": 1.213, "bond_order": 0.41}, {"atoms": "O9–H18", "length_ang": 1.506, "bond_order": 0.2}, {"atoms": "O10–H18", "length_ang": 1.034, "bond_order": 0.62}]}, {"point": "intermediate 2", "what": "an adduct", "molecules": "Si₂H₅O₃F₃ + 2 H₂O", "energy_without_thermal_terms_by_ωB97M-V_kJ_per_mol": -112.1, "note": "It's the same molecule as intermediate 3, but for its conformer and any protons away from the centre, with a like group named as the one that leaves. So no saddle need be crossed between them.", "centre": "Si2", "centre's_charge": 1.97, "centre's_neighbours": [{"atoms": "Si2–O6", "group": "O(Si), which leaves", "length_ang": 1.731, "bond_order": 0.58, "charge": -1.06, "hydrogen_bonds_accepted": 0}, {"atoms": "Si2–F1", "group": "F", "length_ang": 1.669, "bond_order": 0.53, "charge": -0.6, "hydrogen_bonds_accepted": 1, "angle_from_the_leaving_atom": 163}, {"atoms": "Si2–F3", "group": "F", "length_ang": 1.647, "bond_order": 0.57, "charge": -0.62, "hydrogen_bonds_accepted": 0, "angle_from_the_leaving_atom": 97}, {"atoms": "Si2–O4", "group": "OH(Si)", "length_ang": 1.966, "bond_order": 0.35, "charge": -0.87, "hydrogen_bonds_accepted": 0, "angle_from_the_leaving_atom": 78}, {"atoms": "Si2–F7", "group": "F", "length_ang": 1.659, "bond_order": 0.56, "charge": -0.62, "hydrogen_bonds_accepted": 0, "angle_from_the_leaving_atom": 97}, {"atoms": "Si2–O9", "group": "OH₂", "length_ang": 1.96, "bond_order": 0.35, "charge": -0.67, "hydrogen_bonds_accepted": 0, "angle_from_the_leaving_atom": 86}]}, {"point": "intermediate 3", "what": "an adduct", "molecules": "Si₂H₅O₃F₃ + 2 H₂O", "free_energy_at_25_C_kJ_per_mol": {"ωB97M-V": -60.0, "PBE0-D3(BJ)": -48.0, "r²SCAN-D4": -59.3, "LC-ωPBE-D3(BJ)": -56.9, "CCSD(T)": -52.1, "ωB97M-V in C-PCM": -51.9}, "energy_without_thermal_terms_by_ωB97M-V_kJ_per_mol": -121.6, "note": "It's the same molecule as intermediate 2, but for its conformer and any protons away from the centre, with a like group named as the one that leaves. So no saddle need be crossed between them.", "centre": "Si2", "centre's_charge": 1.97, "centre's_neighbours": [{"atoms": "Si2–O6", "group": "OH(Si), which leaves", "length_ang": 2.007, "bond_order": 0.33, "charge": -0.87, "hydrogen_bonds_accepted": 0}, {"atoms": "Si2–F1", "group": "F", "length_ang": 1.664, "bond_order": 0.55, "charge": -0.62, "hydrogen_bonds_accepted": 0, "angle_from_the_leaving_atom": 90}, {"atoms": "Si2–F3", "group": "F", "length_ang": 1.659, "bond_order": 0.55, "charge": -0.62, "hydrogen_bonds_accepted": 0, "angle_from_the_leaving_atom": 88}, {"atoms": "Si2–O4", "group": "O(Si)", "length_ang": 1.74, "bond_order": 0.57, "charge": -1.06, "hydrogen_bonds_accepted": 0, "angle_from_the_leaving_atom": 78}, {"atoms": "Si2–F7", "group": "F", "length_ang": 1.649, "bond_order": 0.56, "charge": -0.62, "hydrogen_bonds_accepted": 0, "angle_from_the_leaving_atom": 172}, {"atoms": "Si2–O8", "group": "OH₂", "length_ang": 1.92, "bond_order": 0.38, "charge": -0.69, "hydrogen_bonds_accepted": 0, "angle_from_the_leaving_atom": 84}]}, {"point": "saddle 2", "what": "Between the two ends of its descents, Si2–O6 breaks.", "unstable_mode_per_cm": "123i", "that_mode_mostly_changes": ["Si2–O6"], "free_energy_at_25_C_kJ_per_mol": {"ωB97M-V": -49.7, "PBE0-D3(BJ)": -37.2, "r²SCAN-D4": -49.0, "LC-ωPBE-D3(BJ)": -44.6, "CCSD(T)": -42.6, "ωB97M-V in C-PCM": -42.4}, "energy_without_thermal_terms_by_ωB97M-V_kJ_per_mol": -112.0, "centre": "Si2", "centre's_charge": 1.99, "centre's_neighbours": [{"atoms": "Si2–O6", "group": "OH(Si), which leaves", "length_ang": 2.198, "bond_order": 0.24, "charge": -0.89, "hydrogen_bonds_accepted": 0}, {"atoms": "Si2–F1", "group": "F", "length_ang": 1.67, "bond_order": 0.54, "charge": -0.59, "hydrogen_bonds_accepted": 1, "angle_from_the_leaving_atom": 88}, {"atoms": "Si2–F3", "group": "F", "length_ang": 1.633, "bond_order": 0.58, "charge": -0.61, "hydrogen_bonds_accepted": 0, "angle_from_the_leaving_atom": 173}, {"atoms": "Si2–O4", "group": "O(Si)", "length_ang": 1.699, "bond_order": 0.62, "charge": -1.05, "hydrogen_bonds_accepted": 0, "angle_from_the_leaving_atom": 74}, {"atoms": "Si2–F7", "group": "F", "length_ang": 1.642, "bond_order": 0.57, "charge": -0.61, "hydrogen_bonds_accepted": 0, "angle_from_the_leaving_atom": 85}, {"atoms": "Si2–O8", "group": "OH₂", "length_ang": 1.93, "bond_order": 0.37, "charge": -0.67, "hydrogen_bonds_accepted": 0, "angle_from_the_leaving_atom": 84}]}, {"point": "the products' complex", "molecules": "Si₂H₄O₃F₃⁻ + H₃O⁺ + H₂O", "free_energy_at_25_C_kJ_per_mol": {"ωB97M-V": -103.2, "PBE0-D3(BJ)": -98.8, "r²SCAN-D4": -110.6, "LC-ωPBE-D3(BJ)": -103.8, "CCSD(T)": -97.1, "ωB97M-V in C-PCM": -93.9}, "energy_without_thermal_terms_by_ωB97M-V_kJ_per_mol": -162.9, "centre": "Si2", "centre's_charge": 2.01, "centre's_neighbours": [{"atoms": "Si2–O6", "group": "OH(Si), which leaves", "length_ang": 3.763, "bond_order": 0, "charge": -0.88, "hydrogen_bonds_accepted": 1}, {"atoms": "Si2–F1", "group": "F", "length_ang": 1.7, "bond_order": 0.5, "charge": -0.65, "hydrogen_bonds_accepted": 0}, {"atoms": "Si2–F3", "group": "F", "length_ang": 1.64, "bond_order": 0.6, "charge": -0.6, "hydrogen_bonds_accepted": 0}, {"atoms": "Si2–O4", "group": "O(Si)", "length_ang": 1.66, "bond_order": 0.67, "charge": -1.03, "hydrogen_bonds_accepted": 0}, {"atoms": "Si2–F7", "group": "F", "length_ang": 1.695, "bond_order": 0.51, "charge": -0.65, "hydrogen_bonds_accepted": 0}, {"atoms": "Si2–O8", "group": "OH", "length_ang": 1.69, "bond_order": 0.65, "charge": -0.84, "hydrogen_bonds_accepted": 1}]}], "barrier": {"at_25_C_kJ_per_mol": {"ωB97M-V": 33.0, "PBE0-D3(BJ)": 45.3, "r²SCAN-D4": 35.1, "LC-ωPBE-D3(BJ)": 37.7, "CCSD(T)": 36.7, "ωB97M-V in C-PCM": 35.5}, "range_over_the_methods_kJ_per_mol": 12.3, "that_range_as_percent_of_ωB97M-V's_barrier": 37, "by_ωB97M-V_it_runs": "from the separate reactants to held point 1", "its_parts_by_ωB97M-V_kJ_per_mol": {"energy_in_a_vacuum": -22.3, "the_continuum": 6.9, "zero_point_energy": 2.6, "thermal_enthalpy": 2.7, "minus_T_times_entropy": 43.1}, "the_same_rise_by_the_structures'_B3LYP-D4_kJ_per_mol": 26.8}, "rates": [{"celsius": 25, "barrier_by_ωB97M-V_kJ_per_mol": 33.0, "log10_of_the_rate_per_second_with_1_mol_per_L_of_etchant": {"ωB97M-V": 7.0, "PBE0-D3(BJ)": 4.9, "r²SCAN-D4": 6.6, "LC-ωPBE-D3(BJ)": 6.2, "CCSD(T)": 6.4, "ωB97M-V in C-PCM": 6.6}, "log10_of_the_dilute_rate_constant_from_the_separate_reactants_by_ωB97M-V_L_per_mol_s": 7.0}, {"celsius": 80, "barrier_by_ωB97M-V_kJ_per_mol": 41.8, "log10_of_the_rate_per_second_with_1_mol_per_L_of_etchant": {"ωB97M-V": 6.7, "PBE0-D3(BJ)": 6.2, "r²SCAN-D4": 7.1, "LC-ωPBE-D3(BJ)": 6.5, "CCSD(T)": 6.4, "ωB97M-V in C-PCM": 6.4}}], "another_path": {"mechanism": "associative: the centre takes a new group, and the bond breaks afterwards", "points": ["the reactants' complex", {"point": "held point 2", "what": "No lower saddle was found for this part, in which Si2–O8 forms. In its place this is the structure relaxed with Si2–O8 held apart, from which DFT falls to the bonded side when it's let go.", "force_left_on_that_bond_eV_per_ang": 0.01, "free_energy_at_25_C_kJ_per_mol": {"ωB97M-V": 34.5, "PBE0-D3(BJ)": 33.8, "r²SCAN-D4": 32.0, "LC-ωPBE-D3(BJ)": 36.1, "CCSD(T)": 36.0, "ωB97M-V in C-PCM": 34.5}, "energy_without_thermal_terms_by_ωB97M-V_kJ_per_mol": -14.7, "centre": "Si2", "centre's_charge": 2.06, "centre's_neighbours": [{"atoms": "Si2–O6", "group": "O(Si), which leaves", "length_ang": 1.648, "bond_order": 0.71, "charge": -1.02, "hydrogen_bonds_accepted": 1}, {"atoms": "Si2–F1", "group": "F", "length_ang": 1.578, "bond_order": 0.68, "charge": -0.55, "hydrogen_bonds_accepted": 0, "angle_from_the_leaving_atom": 115}, {"atoms": "Si2–F3", "group": "F", "length_ang": 1.578, "bond_order": 0.68, "charge": -0.55, "hydrogen_bonds_accepted": 0, "angle_from_the_leaving_atom": 116}, {"atoms": "Si2–O4", "group": "O(Si)", "length_ang": 1.645, "bond_order": 0.72, "charge": -1.04, "hydrogen_bonds_accepted": 0, "angle_from_the_leaving_atom": 91}, {"atoms": "Si2–O8", "group": "OH₂", "length_ang": 3.37, "bond_order": 0, "charge": -0.77, "hydrogen_bonds_accepted": 1, "angle_from_the_leaving_atom": 81}]}, {"point": "intermediate 4", "what": "an adduct", "molecules": "Si₂H₄O₃F₂ + HF + 2 H₂O", "free_energy_at_25_C_kJ_per_mol": {"ωB97M-V": -23.9, "PBE0-D3(BJ)": -26.5, "r²SCAN-D4": -32.6, "LC-ωPBE-D3(BJ)": -28.8, "CCSD(T)": -17.8, "ωB97M-V in C-PCM": -18.2}, "energy_without_thermal_terms_by_ωB97M-V_kJ_per_mol": -74.4, "centre": "Si2", "centre's_charge": 1.99, "centre's_neighbours": [{"atoms": "Si2–O6", "group": "O(Si), which leaves", "length_ang": 1.83, "bond_order": 0.47, "charge": -0.99, "hydrogen_bonds_accepted": 1}, {"atoms": "Si2–F1", "group": "F", "length_ang": 1.657, "bond_order": 0.56, "charge": -0.62, "hydrogen_bonds_accepted": 0, "angle_from_the_leaving_atom": 174}, {"atoms": "Si2–F3", "group": "F", "length_ang": 1.623, "bond_order": 0.61, "charge": -0.59, "hydrogen_bonds_accepted": 0, "angle_from_the_leaving_atom": 92}, {"atoms": "Si2–O4", "group": "O(Si)", "length_ang": 1.689, "bond_order": 0.68, "charge": -1.04, "hydrogen_bonds_accepted": 0, "angle_from_the_leaving_atom": 82}, {"atoms": "Si2–O8", "group": "OH₂", "length_ang": 1.706, "bond_order": 0.58, "charge": -0.73, "hydrogen_bonds_accepted": 0, "angle_from_the_leaving_atom": 90}]}, {"point": "saddle 3", "what": "Between the two ends of its descents, Si2–F7 forms, H13 moves from F7 to O8, H15 moves from O8 to O9 and H17 moves from O9 to O4.", "unstable_mode_per_cm": "167i", "that_mode_mostly_changes": ["Si2–F7", "O8–H13", "F7–H13"], "free_energy_at_25_C_kJ_per_mol": {"ωB97M-V": 6.9, "PBE0-D3(BJ)": 15.8, "r²SCAN-D4": 2.2, "LC-ωPBE-D3(BJ)": 9.6, "CCSD(T)": 20.7, "ωB97M-V in C-PCM": 19.1}, "energy_without_thermal_terms_by_ωB97M-V_kJ_per_mol": -55.6, "centre": "Si2", "centre's_charge": 1.94, "centre's_neighbours": [{"atoms": "Si2–O6", "group": "O(Si), which leaves", "length_ang": 1.731, "bond_order": 0.61, "charge": -1.06, "hydrogen_bonds_accepted": 0}, {"atoms": "Si2–F1", "group": "F", "length_ang": 1.643, "bond_order": 0.57, "charge": -0.61, "hydrogen_bonds_accepted": 0, "angle_from_the_leaving_atom": 96}, {"atoms": "Si2–F3", "group": "F", "length_ang": 1.645, "bond_order": 0.56, "charge": -0.61, "hydrogen_bonds_accepted": 0, "angle_from_the_leaving_atom": 101}, {"atoms": "Si2–O4", "group": "O(Si)", "length_ang": 1.749, "bond_order": 0.57, "charge": -1.04, "hydrogen_bonds_accepted": 1, "angle_from_the_leaving_atom": 84}, {"atoms": "Si2–F7", "group": "FH", "length_ang": 2.22, "bond_order": 0.19, "charge": -0.54, "hydrogen_bonds_accepted": 0, "angle_from_the_leaving_atom": 85}, {"atoms": "Si2–O10", "group": "OH₂", "length_ang": 1.846, "bond_order": 0.44, "charge": -0.67, "hydrogen_bonds_accepted": 0, "angle_from_the_leaving_atom": 165}], "other_changing_bonds": [{"atoms": "F7–H13", "length_ang": 1.096, "bond_order": 0.45}, {"atoms": "O8–H13", "length_ang": 1.264, "bond_order": 0.37}]}, "intermediate 2", "intermediate 3", "saddle 2", "the products' complex"], "barrier_at_25_C_kJ_per_mol": {"ωB97M-V": 34.5, "PBE0-D3(BJ)": 42.2, "r²SCAN-D4": 34.8, "LC-ωPBE-D3(BJ)": 38.4, "CCSD(T)": 38.5, "ωB97M-V in C-PCM": 37.3}}, "a_third_path": {"mechanism": "associative: the centre takes a new group, and the bond breaks afterwards", "points": ["the reactants' complex", "held point 2", "intermediate 4", {"point": "saddle 4", "what": "Between the two ends of its descents, Si2–F7 forms, H13 moves from F7 to O9, H17 moves from O9 to O10 and H19 moves from O10 to O6.", "unstable_mode_per_cm": "119i", "that_mode_mostly_changes": ["Si2–F7", "O9–H13"], "free_energy_at_25_C_kJ_per_mol": {"ωB97M-V": 10.4, "PBE0-D3(BJ)": 19.2, "r²SCAN-D4": 6.8, "LC-ωPBE-D3(BJ)": 12.7, "CCSD(T)": 22.3, "ωB97M-V in C-PCM": 21.2}, "energy_without_thermal_terms_by_ωB97M-V_kJ_per_mol": -48.8, "centre": "Si2", "centre's_charge": 1.95, "centre's_neighbours": [{"atoms": "Si2–O6", "group": "O(Si), which leaves", "length_ang": 1.737, "bond_order": 0.59, "charge": -1.02, "hydrogen_bonds_accepted": 1}, {"atoms": "Si2–F1", "group": "F", "length_ang": 1.636, "bond_order": 0.58, "charge": -0.6, "hydrogen_bonds_accepted": 0, "angle_from_the_leaving_atom": 102}, {"atoms": "Si2–F3", "group": "F", "length_ang": 1.634, "bond_order": 0.58, "charge": -0.6, "hydrogen_bonds_accepted": 0, "angle_from_the_leaving_atom": 96}, {"atoms": "Si2–O4", "group": "O(Si)", "length_ang": 1.717, "bond_order": 0.62, "charge": -1.06, "hydrogen_bonds_accepted": 0, "angle_from_the_leaving_atom": 85}, {"atoms": "Si2–F7", "group": "FH", "length_ang": 2.335, "bond_order": 0.15, "charge": -0.55, "hydrogen_bonds_accepted": 0, "angle_from_the_leaving_atom": 85}, {"atoms": "Si2–O8", "group": "OH₂", "length_ang": 1.861, "bond_order": 0.41, "charge": -0.65, "hydrogen_bonds_accepted": 0, "angle_from_the_leaving_atom": 163}], "other_changing_bonds": [{"atoms": "F7–H13", "length_ang": 1.071, "bond_order": 0.48}, {"atoms": "O9–H13", "length_ang": 1.3, "bond_order": 0.34}]}, "intermediate 3", "saddle 2", "the products' complex"], "barrier_at_25_C_kJ_per_mol": {"ωB97M-V": 34.5, "PBE0-D3(BJ)": 45.6, "r²SCAN-D4": 39.3, "LC-ωPBE-D3(BJ)": 41.5, "CCSD(T)": 40.1, "ωB97M-V in C-PCM": 39.4}}, "net_reaction": {"about": "That bond's reaction with the neutral reagent, between separate molecules in the continuum with no explicit water, each at 1 mol/L but for water, which is pure. Against eight measured equilibria, ωB97M-V's net reactions are 28 kJ/mol (109%) too favourable for the four in which HF replaces a borate's OH, and 6 (47%) off on average for the rest. Against the NBS tables (Wagman et al., J. Phys. Chem. Ref. Data 11, Suppl. 2, 1982), ωB97M-V in SMD hydrates a lone HF 14 kJ/mol (43%) too weakly, and a water 4 kJ/mol (16%) too strongly, which by itself makes the side with HF too high.", "smiles": "F + F[Si]1(F)O[SiH2]O1 >> O[SiH2]O[Si](F)(F)F", "free_energy_at_25_C_kJ_per_mol": {"ωB97M-V": -127.2, "PBE0-D3(BJ)": -125.5, "r²SCAN-D4": -133.8, "LC-ωPBE-D3(BJ)": -125.0, "CCSD(T)": -130.4, "ωB97M-V in C-PCM": -126.9}, "energy_without_thermal_terms_by_ωB97M-V_kJ_per_mol": -160.2}, "other_saddles_or_held_points": {"about": "These are the structures' own B3LYP-D4 energies, with no thermal terms, above the reactants' complex. None is on the paths above.", "list": [{"between": ["the products' complex", "an adduct"], "is_a_saddle": true, "energy_kJ_per_mol": -84.4, "changing_bonds_ang": ["Si–O 2.03", "O–H 1.21", "O–H 1.20"]}, {"between": ["intermediate 3", "an adduct"], "is_a_saddle": true, "energy_kJ_per_mol": -67.6, "changing_bonds_ang": ["Si–O 3.23", "O–H 1.36", "O–H 1.09"]}, {"between": ["intermediate 4", "an adduct"], "is_a_saddle": true, "energy_kJ_per_mol": -35.5, "changing_bonds_ang": ["Si–F 2.20", "F–H 1.10", "O–H 1.25"]}, {"between": ["intermediate 4", "an adduct"], "is_a_saddle": true, "energy_kJ_per_mol": -34.7, "changing_bonds_ang": ["Si–O 3.25"]}, {"between": ["intermediate 4", "a side reaction's product"], "is_a_saddle": true, "energy_kJ_per_mol": -33.9, "changing_bonds_ang": ["Si–F 2.23", "F–H 1.09", "O–H 1.27"]}, {"between": ["the products' complex", "intermediate 4"], "is_a_saddle": true, "energy_kJ_per_mol": -22.9, "changing_bonds_ang": ["Si–F 2.14", "F–H 1.12", "O–H 1.24"]}]}, "starts_in_the_search": 7722, "doubts": ["Some of these results are doubtful; see the notes after them."], "series": ["SiF₂ in a ring of O and SiH₂, in which what changes is the ring's size", "SiF₂–O in the ring SiF₂O(SiH₂O) with each etchant"], "structures_ang": {"the separate cluster": ["F 1.826 1.607 -0.235", "Si 0.409 0.951 -0.480", "F -0.317 1.888 -1.526", "O -0.450 0.629 0.884", "Si -0.450 -1.043 0.526", "O 0.440 -0.643 -0.879", "H 0.331 -1.830 1.488", "H -1.790 -1.560 0.222"], "the reactants' complex": ["F -1.383 -1.674 -0.597", "Si -1.736 -0.155 -0.354", "F -1.880 0.013 1.209", "O -3.001 0.414 -1.234", "Si -2.000 1.550 -2.024", "O -0.718 0.918 -1.079", "F 2.180 -1.716 -0.674", "O 1.995 0.673 -0.441", "O 1.020 -2.080 1.829", "O 1.399 0.624 2.189", "H -2.326 2.938 -1.674", "H -1.837 1.271 -3.455", "H 1.135 0.912 -0.847", "H 2.115 -0.687 -0.607", "H 1.826 0.772 0.538", "H 0.113 -2.416 1.765", "H 1.367 -2.107 0.913", "H 0.568 1.086 2.378", "H 1.164 -0.336 2.167"], "held point 1": ["F 0.626 -1.500 -1.691", "Si 0.607 0.067 -1.878", "F -0.719 0.418 -2.659", "O 1.966 0.674 -2.583", "Si 2.317 1.618 -1.210", "O 0.893 0.955 -0.519", "F -2.289 1.065 1.834", "O -0.327 -2.168 1.554", "O 0.030 0.466 2.093", "O -2.100 -0.927 -0.137", "H 3.533 1.188 -0.509", "H 2.201 3.060 -1.459", "H -1.293 0.837 1.980", "H 0.007 -0.526 2.020", "H 0.408 -2.553 1.052", "H -0.983 -1.881 0.874", "H 0.425 0.744 1.238", "H -2.382 -0.210 0.464", "H -2.920 -1.328 -0.462"], "intermediate 1": ["F -3.228 1.355 -0.410", "Si -1.571 1.182 -0.338", "F -1.406 2.458 0.660", "O -1.376 1.377 -2.009", "Si 0.283 1.207 -2.082", "O 0.281 1.005 -0.437", "F 1.894 1.003 1.307", "O 1.977 -1.625 1.742", "O 0.032 -2.229 0.324", "O -1.648 -0.313 0.410", "H 0.978 2.424 -2.545", "H 0.709 0.013 -2.837", "H 1.187 1.020 0.536", "H 0.873 -1.984 0.940", "H 2.026 -0.639 1.693", "H 0.344 -2.339 -0.592", "H -0.632 -1.443 0.339", "H -2.539 -0.631 0.623", "H 1.815 -1.841 2.675"], "saddle 1": ["F -1.777 -1.875 0.090", "Si -0.723 -0.609 -0.027", "F 0.545 -1.423 0.646", "O -0.178 -0.838 -1.691", "Si -1.290 0.252 -2.291", "O -1.808 0.548 -0.743", "F 0.711 0.989 0.027", "O 2.295 0.102 -1.447", "O 0.562 0.175 3.497", "O -1.132 0.050 1.609", "H -2.317 -0.363 -3.159", "H -0.670 1.416 -2.957", "H 1.566 0.660 -0.653", "H 2.603 0.724 -2.129", "H 1.593 -0.461 -1.868", "H 0.651 -0.679 3.950", "H 1.453 0.378 3.166", "H -0.426 0.089 2.364", "H -1.659 0.867 1.615"], "intermediate 2": ["F -0.078 -1.658 -0.075", "Si 0.756 -0.545 -0.999", "F 1.338 -1.637 -2.086", "O 0.308 0.826 0.337", "Si 1.281 1.960 -0.451", "O 1.747 0.784 -1.498", "F -0.590 -0.135 -1.878", "O -2.767 -1.444 0.651", "O 2.230 -1.007 0.208", "O -1.989 1.044 1.376", "H 0.486 3.053 -1.040", "H 2.364 2.460 0.413", "H -2.975 -2.053 1.376", "H -0.634 0.949 0.759", "H -1.863 -1.685 0.368", "H 2.195 -1.890 0.616", "H 3.124 -0.894 -0.161", "H -2.532 1.707 0.921", "H -2.402 0.165 1.162"], "intermediate 3": ["F 0.276 -2.696 -1.372", "Si 0.245 -1.034 -1.294", "F -1.358 -1.020 -0.869", "O 1.977 -0.868 -1.291", "Si 2.317 -0.863 0.312", "O 0.682 -1.120 0.663", "F 0.030 -0.792 -2.911", "O 0.167 0.861 -0.997", "O -0.789 0.251 2.250", "O -1.933 1.832 0.247", "H 2.799 0.419 0.857", "H 3.150 -1.996 0.754", "H -1.963 2.795 0.371", "H 0.525 1.434 -1.694", "H -1.295 0.834 1.638", "H -1.455 -0.284 2.710", "H 0.109 -0.607 1.344", "H -0.674 1.270 -0.628", "H -2.810 1.585 -0.089"], "saddle 2": ["F -1.196 -1.117 -0.456", "Si -0.825 -0.542 1.067", "F -2.063 -1.265 1.848", "O 0.415 -1.663 1.370", "Si 1.756 -1.094 0.596", "O 0.995 0.336 0.201", "F -1.519 0.914 0.754", "O -0.251 0.336 2.687", "O 0.898 1.565 -2.062", "O -1.428 0.368 -2.803", "H 2.890 -0.898 1.517", "H 2.142 -1.877 -0.594", "H 1.603 1.308 -2.676", "H -0.808 1.052 3.040", "H 0.025 -0.228 3.431", "H 0.063 1.186 -2.442", "H 1.008 0.817 -0.698", "H -2.198 0.959 -2.799", "H -1.506 -0.156 -1.981"], "the products' complex": ["F 0.870 1.074 -0.710", "Si -0.014 0.282 -1.927", "F 0.603 1.331 -3.027", "O -1.467 0.670 -1.223", "Si -1.963 1.365 0.170", "O -1.558 0.451 1.501", "F -0.795 -0.549 -3.182", "O 0.815 -1.128 -1.507", "O 2.101 -1.448 0.638", "O 0.944 -0.136 2.406", "H -1.320 2.672 0.396", "H -3.435 1.467 0.094", "H 2.082 -2.389 0.887", "H 1.575 -1.341 -0.255", "H 0.589 -1.921 -2.017", "H 1.606 -0.888 1.400", "H -2.092 -0.334 1.703", "H 1.416 0.697 2.570", "H 0.044 0.125 2.082"], "held point 2": ["F 1.770 0.309 -0.811", "Si 1.582 1.156 0.507", "F 2.385 0.409 1.643", "O 1.968 2.747 0.346", "Si 0.373 3.220 0.724", "O 0.026 1.549 0.880", "F -2.089 -0.802 -1.858", "O 0.326 -1.956 0.814", "O 0.194 -2.400 -1.901", "O -1.883 -0.474 0.516", "H 0.276 3.938 2.000", "H -0.326 3.837 -0.409", "H -2.025 -0.632 -0.840", "H 0.324 -2.775 1.332", "H -0.630 -1.884 -2.028", "H 0.368 -2.239 -0.133", "H -0.026 -3.297 -2.195", "H -1.469 0.401 0.670", "H -1.144 -1.106 0.743"], "intermediate 4": ["F 1.530 -0.179 2.103", "Si 1.077 0.467 0.646", "F 2.516 0.163 -0.042", "O 0.729 1.982 1.306", "Si 0.163 2.710 -0.089", "O 0.455 1.274 -0.874", "F 0.048 0.418 -3.086", "O -0.062 -0.785 0.433", "O -1.533 -1.196 -1.543", "O -0.381 -2.757 1.977", "H 1.004 3.831 -0.547", "H -1.262 3.079 -0.016", "H 0.255 0.806 -2.167", "H -0.155 -1.578 1.097", "H -0.696 -0.911 -0.402", "H -2.422 -0.822 -1.429", "H -1.128 -0.696 -2.284", "H -0.546 -2.484 2.895", "H 0.408 -3.322 2.021"], "saddle 3": ["F 2.765 -0.208 -0.706", "Si 1.251 -0.834 -0.581", "F 1.718 -2.379 -0.266", "O -0.481 -1.035 -0.439", "Si -0.697 -1.098 -2.091", "O 0.943 -0.917 -2.282", "F 0.762 1.322 -0.787", "O -0.982 2.278 0.484", "O -1.205 0.009 1.883", "O 1.280 -0.363 1.204", "H -1.216 -2.397 -2.566", "H -1.502 0.016 -2.630", "H -0.039 1.780 -0.196", "H -0.672 3.058 0.975", "H -1.209 1.588 1.160", "H -1.696 -0.395 2.615", "H -1.348 -0.542 1.076", "H 1.933 0.298 1.492", "H 0.394 -0.182 1.654"], "saddle 4": ["F 0.454 2.051 1.934", "Si 0.642 0.887 0.800", "F 0.125 1.752 -0.486", "O 1.381 -0.374 1.701", "Si -0.033 -1.241 1.861", "O -0.813 -0.041 0.999", "F 1.095 -0.586 -0.956", "O 2.361 1.425 0.333", "O -0.634 -0.794 -2.564", "O -2.648 -0.213 -0.975", "H -0.494 -1.356 3.259", "H -0.026 -2.554 1.189", "H 0.326 -0.662 -1.697", "H 2.517 2.309 -0.046", "H 3.090 1.204 0.941", "H -0.552 -0.118 -3.257", "H -1.478 -0.583 -2.058", "H -3.255 -0.948 -0.800", "H -2.059 -0.159 -0.178"]}, "notes_on_the_results": {"doubts": ["The highest point of the climb is held point 1, and no saddle, so the barrier is only a rough one."]}, "run_times": ["search by a learned potential (OrbMol-v2) plus a model of solvation, 2 runs (11 to 19 atoms): 238 to 1,545 s each on 16 vCPUs (AMD EPYC).", "convergence of saddles, with the descents to their ends, by B3LYP-D4 in C-PCM water, in PySCF, 12 runs (19 atoms): 282 to 758 s each on 8 vCPUs (AMD EPYC, Intel Xeon).", "relaxation of the lowest candidates by B3LYP-D4 in C-PCM water, in PySCF, 7 runs (19 atoms): 160 to 604 s each on 8 vCPUs (AMD EPYC, Intel Xeon).", "vibrations by B3LYP-D4 in C-PCM water, in PySCF, 12 runs (19 atoms): 246 to 540 s each on 16 vCPUs (AMD EPYC, Intel Xeon).", "def2-TZVPD single points in PySCF, in four functionals in SMD water, and in ωB97M-V also in C-PCM and a vacuum, 17 runs (2 to 19 atoms): 11 to 528 s each on 4 vCPUs (AMD EPYC, Intel Xeon).", "search by a learned potential (OrbMol-v2) plus a model of solvation, 3 runs (2 to 10 atoms): 11 to 271 s each on 4 vCPUs (AMD EPYC).", "relaxation of the lowest candidates by B3LYP-D4 in C-PCM water, in PySCF, 4 runs (2 to 11 atoms): 12 to 430 s each on 4 vCPUs (AMD EPYC).", "vibrations by B3LYP-D4 in C-PCM water, in PySCF, 4 runs (2 to 11 atoms): 7 to 237 s each on 4 vCPUs (AMD EPYC)."]}